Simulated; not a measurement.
{"formula": "CoAu3Zn4", "space_group": "P4/mmm", "property": "Bader charges", "method": {"name": "r²SCAN, with Bader's analysis of the density", "program": "our DFT code", "known_error": "In our tests on over 100 crystals, our DFT code's and VASP's mean charges of an element differed by 0.01 e in the median, and by about 0.3 e at most, in perchlorates, where our DFT code's match a calculation with all the electrons."}, "notes": ["Sites are numbered by element in the order of the structure's list, and are given only where an element's atoms differ by 0.05 e or more.", "A Bader charge is not an oxidation state: in a salt it's usually smaller, and in an alloy it also counts how the atoms share the space.", "Our own script averages the atoms' charges, and gives any maximum of the density on a bond between two like atoms of a non-metal or metalloid to those atoms.", "Electrons between the atoms, as in an electride, count as an atom's unless the density has a maximum there.", "The values leave out spin–orbit coupling.", "The remaining notes are on the crystal's structure and ground state.", "r²SCAN puts the magnetic metals Cr, Fe and Co too low in energy beside many of their compounds, so one that has been made can seem unstable, most of all where that element is among its competing phases.", "r²SCAN can give a metal moments that are too large, or that the real one lacks, and can choose the wrong order."], "structure": {"cell": {"a": 3.058, "c": 12.616}, "sites": [["Co", "1a", 0, 0, 0], ["Au", "1b", 0, 0, 0.5], ["Au", "2g", 0, 0, 0.2353], ["Zn", "2h", 0.5, 0.5, 0.1045], ["Zn", "2h", 0.5, 0.5, 0.3678]], "relaxed_in": "r²SCAN", "starting_structure": "a calculated one from the Alexandria database"}, "values": {"mean_charges_e": {"Co": -0.03, "Au": -0.62, "Zn": 0.48}, "charges_of_unlike_sites_e": {"Zn1": 0.33, "Zn2": 0.62}, "mean_basin_volumes_Å3": {"Co": 12.7, "Au": 19.8, "Zn": 11.5}}, "ground_state": {"method": "r²SCAN", "program": "our DFT code", "energy_above_hull_meV_per_atom": 39, "magnetic_order": "antiferromagnetic"}, "run_times": {"this_property": ["Our DFT code, r²SCAN single point with Bader charges (16 atoms, 392 k-points, spin-polarised): 39 s on 16 vCPUs (AMD EPYC)."]}}